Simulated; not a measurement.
{"formula": "KMgPO4·6H2O", "space_group": "Pmn2_1", "property": "refractive index and optical absorption", "method": {"name": "r²SCAN+rVV10 by independent particles, moved to HSE06's gap, without excitons, local fields, phonons or spin–orbit coupling", "program": "dft", "known_error": "In our tests on 54 crystals with direct gaps over 1.2 eV, it missed the refractive index measured below the gap by 3% on average, while Abbe numbers were about a quarter too high, and absorption near the edge was often only half the measured."}, "notes": ["Local fields would lower the index and the absorption most for light polarised perpendicular to its layers. In our tests on four layered semiconductors, that index less the one within the layers was 0.2 to 0.6 too high, so a large birefringence may be half the real one, and a small one many times too small or of the wrong sign.", "The onsets share the error of HSE06's gap. In our tests on 19 crystals other than halides to which it gave over 6 eV, HSE06 missed the measured gap, mostly an edge of absorption, by 0.65 eV on average, and was usually too narrow.", "The remaining notes are on the crystal's structure and ground state.", "The gap in r²SCAN+rVV10 is typically 20 to 30% too narrow, by our tests."], "values": {"refractive_index_at_long_wavelengths": 1.49, "electronic_permittivity": 2.21, "refractive_index_at_589_nm": 1.49, "refractive_index_at_589_nm_by_polarisation": {"along a": 1.49, "along b": 1.5, "along c": 1.49}, "birefringence_at_long_wavelengths": 0.004, "birefringence_at_589_nm": 0.004, "abbe_number": 84, "onset_of_direct_absorption_at_1_per_μm_eV": 7.87, "onset_above_band_gap_eV": 1.25, "onset_of_direct_absorption_at_10_per_μm_eV": 8.37, "direct_absorption_at_589_nm_per_μm": 0, "efficiency_of_an_ideal_solar_cell_0.5_μm_thick_by_direct_absorption_percent": 0.0}, "structure": {"cell": {"a": 6.814, "b": 6.1, "c": 11.001}, "sites": [["K", "2a", 0, 0.1338, 0.0066], ["Mg", "2a", 0, 0.1191, 0.3537], ["H", "2a", 0, 0.6682, 0.3883], ["H", "2a", 0, 0.7698, 0.5212], ["H", "4b", 0.1181, 0.5018, 0.2352], ["H", "4b", 0.204, 0.2864, 0.5458], ["H", "4b", 0.1757, 0.6782, 0.9251], ["H", "4b", 0.1783, 0.8824, 0.7085], ["H", "4b", 0.2497, 0.1297, 0.7192], ["P", "2a", 0, 0.5002, 0.7277], ["O", "2a", 0, 0.4365, 0.275], ["O", "2a", 0, 0.5179, 0.8669], ["O", "2a", 0, 0.7316, 0.6693], ["O", "2a", 0, 0.8065, 0.4331], ["O", "4b", 0.186, 0.3791, 0.6841], ["O", "4b", 0.206, 0.0241, 0.2286], ["O", "4b", 0.2288, 0.2206, 0.4646]], "relaxed_in": "r²SCAN+rVV10", "starting_structure": "a measured one from the Crystallography Open Database"}, "ground_state": {"method": "r²SCAN+rVV10", "program": "dft", "energy_above_hull_meV_per_atom": 0, "magnetic_order": "none"}, "notes_on_the_results": {"notes": ["Every transition is moved up by 1.27 eV, which makes the least direct gap 6.65 eV, as in HSE06. The band gap in HSE06 is 6.62 eV, and without phonons nothing is absorbed between the two.", "The transition across r²SCAN+rVV10's least direct gap, at Γ, is forbidden or nearly so: its Kane energy 2|p|²/m is under 0.01 eV. The first transition at that point whose mean Kane energy is 1 eV or more lies 1.43 eV higher.", "Direct absorption that is under 1 per μm, but can still matter in a thick piece, begins at the least direct gap of 6.65 eV.", "Some polarisation reaches 1 per μm at 7.83 eV, and at 7.96 eV all of them do, a spread of 0.12 eV. By axis, it is first reached at 7.83 eV along a, 7.93 eV along b and 7.96 eV along c.", "Up to 14 eV, the mean ε₂, smoothed, has a peak of 2.0 at 12.3 eV."]}, "run_times": {"this_property": ["HSE06 single point with band energies (50 atoms, 18 k-points, bands at 7 k-points): 78 s on 16 vCPUs (AMD EPYC).", "r²SCAN+rVV10 single point with independent-particle optics, 2 runs (50 atoms, 36 k-points): 24 s (1 k-point for the optics, 79 empty bands) and 3.7 min (115 empty bands) on 16 vCPUs (AMD EPYC).", "Together these used 86 vCPU-minutes."]}}